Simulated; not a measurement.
{"formula": "SrAgAsO4", "space_group": "Cmcm", "property": "point defect", "of": {"defect": "O vacancy", "site": ["O", "8f", 0, 0.2521, 0.5593]}, "method": {"name": "DD-RSH-CAM supercell at one k-point, with the atoms held where r²SCAN left them after a search in PBEsol, and corrected for its size", "program": "VASP 6.6.1, with our DFT code for the band gap and the permittivities, and pydefect 0.10.1 for the correction", "known_error": "Seven anion vacancies' levels were 0.2 eV from measured ones on average."}, "notes": ["The remaining notes are on the crystal's structure and ground state.", "r²SCAN puts Cu's and Ag's filled d levels too high, so such a compound's gap is typically 0.8 to 1.5 eV too narrow, and can close."], "caution": "Some of these results are doubtful; see the notes after them.", "structure": {"cell": {"a": 6.1, "b": 9.677, "c": 7.206}, "sites": [["Ag", "4c", 0, 0.3146, 0.25], ["Sr", "4a", 0, 0, 0], ["As", "4c", 0, 0.647, 0.25], ["O", "8f", 0, 0.2521, 0.5593], ["O", "8g", 0.2231, 0.541, 0.25]], "relaxed_in": "r²SCAN", "starting_structure": "a calculated one, made by putting other elements into a structure from the Materials Project or the Crystallography Open Database and relaxing it with the learned potential PET-OMat"}, "values": {"host_band_gap_eV": 5.07, "stable_charges": [2, 0], "further_charges_may_be_stable": true, "transition_levels": [{"charges": "+2/0", "above_valence_band_eV": 1.19, "below_conduction_band_eV": 3.88}]}, "ground_state": {"method": "r²SCAN", "program": "our DFT code", "energy_above_hull_meV_per_atom": 37, "magnetic_order": "none"}, "notes_on_the_results": {"notes": ["Charges from +2 to 0 were calculated, in a supercell of 84 atoms whose images lie 9.7 Å apart. There, at one mean-value k-point, away from Γ, VASP relaxed six defect structures with PBEsol, and then, with r²SCAN, the best at each charge that the defect held. A relaxation stops, often at its first step in the second functional, once it is predicted to gain under 4 meV more in the first or 8 meV in the second, and that gain is counted. One that runs out of steps may have up to 50 meV left. The size correction (after Kumagai and Oba) uses a static permittivity of 7.4 to 13.7 by axis. Of two sites it is on the one that is lowest at a charge of +2, by 0.77 eV in PBEsol. Its other charges were started only there, and on another site its levels may differ.", "VASP then ran DD-RSH-CAM on two of the defect's structures and on the perfect cell, with the atoms held. Those are the states that were stable in r²SCAN or might become so, and the hybrid hasn't tested any other charge. The valence-band top is the perfect cell's highest level, moved by r²SCAN's step from its k-point to the true top, and the gap of 5.1 eV is DD-RSH-CAM's by our DFT code. DD-RSH-CAM's share of exact exchange falls from 100% at short range to 29% at long range, which is the inverse of the crystal's electronic permittivity, and is half way between at 0.3 Å.", "As the Fermi level rises through the gap, the defect's charge goes from +2 to 0. (+2/0) lies 1.19 eV above the valence-band top and 3.88 eV below the conduction-band bottom. It takes more than one electron at once, and there the charge +1 lies at most 1.19 eV higher (which is what a free hole adds to the charge of 0), so the size of any negative U isn't known. No negative state was found to be stable in the gap.", "Counting from the valence-band top, the study from r²SCAN's energies, in HSE06's gap of 3.1 eV, has no level in the gap.", "At a charge of +2, its nearest As (at first 1.69 Å away) moves by under 0.05 Å on average. At a charge of 0, its nearest As (at first 1.69 Å away) moves about 0.3 Å inwards.", "At a charge of +2, DD-RSH-CAM leaves a force of 3.7 eV/Å, net of any in the perfect cell, on an atom, so that state might gain up to some tenths of an eV by relaxing.", "No run was made at a negative charge, since the search stops where PBEsol shows no level of the defect's own for more electrons, so such a state isn't ruled out.", "The study in r²SCAN has these doubts, which the hybrid hasn't tested. At a charge of +2, the As that has lost its O may regain a fourth bond by sharing an anion from nearby. Two thirds of such vacancies relaxed to that form in our runs, but no starting structure had it, and this one may have missed it. Of eight that missed it and were repeated in a larger supercell, two reached it there, in zircon-type YVO₄ and ScVO₄, and their energies fell by 1.7 and 1.0 eV. So here the energy at +2 may be too high, and a level too low or missing.", "In the study in r²SCAN, the last hole at a charge of +2 is bound hardly more deeply, if at all, than one that traps itself in the perfect crystal, which gains 0.76 eV with its self-interaction avoided. So it may belong or pass to the host, and that charge may not be stable. The study in r²SCAN doesn't count a charge of +2, since a carrier is too loosely held there. By that study one hole traps itself in the perfect crystal, and gains 0.76 eV. So the last hole may belong or pass to the host, and that charge may not be stable. In our tests on nine oxides of Zn, Cd or main-group metals, DD-RSH-CAM's gap was always wider than the measured one, by 0.7 eV on average. So this gap may be too wide, and levels may lie nearer one edge or both than is given."]}, "run_times": {"this_property": ["Our DFT code, r²SCAN DFPT permittivity and Born charges with their ground state (14 atoms, 72 k-points, further k-points of its own for the field's response): 13 s on 16 vCPUs (AMD EPYC).", "Our DFT code, RPA@r²SCAN dielectric matrix at one q-point with its ground state (14 atoms, 4 k-points, 887 empty bands, 150 eV screening cutoff): 36 s on 16 vCPUs (Intel Xeon).", "Our DFT code, DD-RSH-CAM single point (14 atoms, 48 k-points): 62 s on 16 vCPUs (Intel Xeon).", "Our DFT code, DD-RSH-CAM's screened stand-in single point with band energies (14 atoms, 48 k-points, bands at 3 k-points): 93 s on 16 vCPUs (Intel Xeon).", "Our DFT code, r²SCAN single point (14 atoms, 48 k-points): 7 s on 4 vCPUs (Intel Xeon).", "Our DFT code, HSE06 single point with band energies (14 atoms, 48 k-points, bands at 3 k-points): 52 s on 16 vCPUs (AMD EPYC).", "Our DFT code, r²SCAN single point with band energies (14 atoms, 90 k-points, bands at 4 k-points): 12 s on 4 vCPUs (Intel Xeon).", "Our DFT code, r²SCAN DFPT Γ-point phonons, permittivity and Born charges with their ground state (14 atoms, 72 k-points, further k-points of its own for the field's response): 6.0 min on 4 vCPUs (AMD EPYC 7R43).", "pydefect, finite-size charge corrections, 8 runs: 2 to 4 s each on 4 vCPUs, summing to 20 s.", "Its runs, timed or not, include those on the perfect crystal, and the semilocal search for the defect's structures."]}}